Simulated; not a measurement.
{"formula": "ZnAl2O4", "space_group": "Fd-3m", "property": "the optical frequencies, with the atoms that move in each", "method": {"name": "lattice dynamics at Γ, starting from the crystal as relaxed in PBEsol", "program": "our DFT code", "run_in": "PBEsol", "as_run": ["Our DFT code calculated the vibrations at Γ by perturbation theory in PBEsol, for the relaxed crystal."], "in_general": "The harmonic frequencies at the zone centre of the primitive cell are calculated in the ground state's own method and magnetic order, for a metal or an insulator. They leave out the longitudinal shift, anharmonicity and the rest of the zone, so they can't show that a crystal is stable. Against 15 or more crystals' measurements, r²SCAN's and HSE06's highest frequency was typically 2 or 3% off, more if soft. Our DFT code gives the force constants, or VASP the forces on displaced atoms, from which our own scripts take them. The scripts impose the crystal's symmetry and the acoustic sum rule, and find the modes."}, "notes": ["Our DFT code calculated the vibrations at Γ by perturbation theory in PBEsol, for the relaxed crystal."], "values": {"lowest_optical_vibration_at_Γ_in_cm⁻¹": 188, "highest_vibration_at_Γ_without_the_longitudinal_shift_in_cm⁻¹": 752}, "structure": {"origin_choice": 2, "cell": {"a": 8.091}, "sites": [["Zn", "8a", 0.125, 0.125, 0.125], ["Al", "16d", 0.5, 0.5, 0.5], ["O", "32e", 0.2639, 0.2639, 0.2639]], "relaxed_in": "PBEsol", "starting_structure": "a measured one from the Crystallography Open Database"}, "notes_on_the_results": {"notes": ["Optical vibrations at Γ in cm⁻¹, each with the element that has the largest share of its kinetic energy: 188 (×3, 94% Zn), 213 (×3, 55% Zn), 245 (×3, 78% Al), 355 (×3, 100% O), 385 (×2, 99% Al), 410 (×2, 100% O), 462 (×3, 78% O), 474 (×3, 61% Al), 493 (×3, 95% O), 532 (×3, 52% O), 582 (×2, 99% O), 636 (×3, 99% O), 643 (×3, 55% O), 655 (99% Al), 744 (99% O), 752 (100% O). In a polar crystal these are the transverse frequencies.", "Each element's frequency in cm⁻¹, if one of its atoms moved in every primitive cell, all in step, with the other atoms held, as a root mean square over sites and directions: Zn 221, Al 445 and O 514. The root mean square of all the frequencies at Γ, with the three acoustic ones as zero, is 463 cm⁻¹."]}, "run_times": {"this_calculation": ["Our DFT code, PBEsol DFPT Γ-point phonons with their ground state (14 atoms, 4×4×4 k-mesh): 24 s on 4 vCPUs (AMD EPYC)."]}}